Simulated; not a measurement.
{"material": "amorphous In₃₂Sn₂₈Zn₂₀Zr₂₀ oxide", "nominal_atomic_percent": {"In": 12.12, "O": 62.12, "Sn": 10.61, "Zn": 7.58, "Zr": 7.58}, "how_its_cells_were_made": "The learned potential PET-MAD-S 1.6 cooled 6 melts of about 100 atoms (starting temperature 3700 to 4200 K) at 81 to 92 K/ps, with its pressure corrected to DFT's, to 45% of their starting temperature, and then to 300 K in a few ps. VASP, in r²SCAN+rVV10 without spin, then relaxed each glass's atoms and volume at 0 K. Springs kept the hot anions from pairing. So fast a quench leaves more disorder than a real glass has, and the composition may really crystallise or unmix.", "cells": 6, "density": {"method": "The volume that VASP's r²SCAN+rVV10 gave after the learned potential's quench.", "known_error": "It was 4% from the measured density (root mean square) in 45 oxide glasses and dense films.", "g_per_cm3": 6.31}, "thermal_conductivity": {"method": "Calculated by the harmonic theory of Allen and Feldman, in r²SCAN+rVV10 without spin, by our plane-wave PAW DFT code. That relaxed each cell's atoms again at its volume, to 0.003 eV/Å, and found its force constants by perturbation theory, at 500 eV and Γ. They were interpolated to 4×4×4 wavevectors, with the long-ranged forces of the Born charges. A mode's diffusivity sums its couplings to the others by the heat flux, and we gave that sum's delta function a Gaussian's standard deviation of 1 to 1.1 meV, which is four spacings of the lower half of the modes. The modes have Bose–Einstein statistics, and the structure is frozen at every temperature. Anharmonicity, the long free paths of sound waves, any electrons' heat and a film's interfaces are left out.", "known_error": "It usually reads low, and it failed its check on films. For about 55 bulk oxide glasses at room temperature, it gave a median 0.8 of the measured value, and 0.65 to 1.1 for eight in ten. About a quarter of those were measured as diffusivities, which we multiplied by our own heat capacities. For 19 oxide and nitride films the median was 0.8 too, but that range was 0.5 to 1.6, and it predicted the changes between one laboratory's films no better than assuming none. In–Zn and In–Ga–Zn oxides read 0.45 to 0.75, and no oxide of Hf or Zr could be checked. Other temperatures are nearly unchecked, and the cold values can be much lower still, as Si₃N₄'s was at 100 K.", "numerical_tests": "In tests on three to fourteen oxide cells each, other k-points, a higher cutoff or HSE06 moved the value at 300 K by under 2%. Twice the atoms moved Al₂O₃'s by 2%, and SiO₂'s by −1 ± 8%. VASP's force constants, with our own sum, agreed within 3% in two cells.", "cautions": ["Some of these results are doubtful; see the notes after them."], "at_300_k_w_per_m_k": 0.858, "its_standard_error_over_the_cells": 0.009, "by_cell_at_300_k_w_per_m_k": {"1": 0.88, "2": 0.83, "3": 0.858, "4": 0.876, "5": 0.834, "6": 0.872}, "thermal_diffusivity_at_300_k_mm2_per_s": 0.339, "by_temperature_w_per_m_k": {"100 K": 0.459, "150 K": 0.617, "200 K": 0.728, "250 K": 0.805, "300 K": 0.858, "400 K": 0.923, "500 K": 0.958, "600 K": 0.979}, "notes_on_the_results": {"cautions": ["In cell 6, the Bragg reflections are near or over our limit for a glass, so there may be some crystalline order."]}}, "minimum_thermal_conductivity": {"method": "Cahill and Pohl's formula, for comparison, with the speeds of sound from Voigt's averages of VASP's r²SCAN+rVV10 elastic constants. For those a learned potential proposed how the ions follow a strain.", "known_error": "For about 75 oxides and nitrides, the value at 300 K was a median 1.0 times the measured one, and 0.7 to 1.6 for eight in ten. Such cells' Young's moduli average about a fifth under the measured ones, so the speeds are probably a tenth low.", "longitudinal_and_transverse_speeds_km_per_s": [5.16, 2.68], "at_300_k_w_per_m_k": 0.95, "at_high_temperature_w_per_m_k": 1.1}, "thermodynamics": {"method": "Our harmonic sums over the same r²SCAN+rVV10 modes of our DFT code, at constant volume.", "known_error": "They weren't checked against measurements. They leave out anharmonicity, expansion, the glass transition and the configurational entropy.", "heat_capacity_j_per_g_k": {"100 K": 0.174, "150 K": 0.257, "200 K": 0.321, "250 K": 0.368, "300 K": 0.401, "400 K": 0.443, "500 K": 0.467, "600 K": 0.481}, "vibrational_entropy_at_300_k_j_per_k_and_mole_of_atoms": 21.0, "zero_point_energy_mev_per_atom": 63.9}, "vibrations": {"method": "Our sums over the same harmonic r²SCAN+rVV10 modes and Allen–Feldman diffusivities of our DFT code, with the cells pooled. A participation ratio is 1 where all atoms share a mode's energy equally.", "known_error": "They weren't checked against measurements. In four cells of various glasses, VASP's wavenumbers agreed within about 5 cm⁻¹ (root mean square). So small a cell describes the lowest band poorly, and overstates a localised mode's participation ratio.", "columns": ["per cent of the modes", "their mean diffusivity in mm²/s", "per cent of the conductivity at 300 K", "their mean participation ratio at Γ", "per cent of the infrared intensity at Γ, by the Born charges of every cell"], "by_wavenumber_per_cm": {"0 to 50": [1.7, 0.888, 5.7, 0.19, 0.2], "50 to 100": [8.1, 0.508, 15.4, 0.26, 1.0], "100 to 150": [11.1, 0.428, 17.6, 0.3, 1.9], "150 to 200": [9.8, 0.401, 14.1, 0.36, 3.8], "200 to 250": [9.0, 0.311, 9.7, 0.38, 6.5], "250 to 300": [8.0, 0.259, 6.8, 0.38, 8.3], "300 to 350": [7.0, 0.238, 5.2, 0.34, 11.8], "350 to 400": [6.7, 0.261, 5.1, 0.3, 15.7], "400 to 450": [6.7, 0.277, 5.1, 0.3, 13.7], "450 to 500": [6.9, 0.28, 4.8, 0.29, 12.2], "500 to 550": [5.8, 0.272, 3.6, 0.28, 7.8], "550 to 600": [5.7, 0.247, 3.0, 0.24, 6.7], "600 to 650": [5.2, 0.236, 2.3, 0.22, 4.6], "650 to 700": [4.3, 0.171, 1.3, 0.16, 2.7], "700 to 750": [2.6, 0.097, 0.4, 0.08, 1.6], "750 to 800": [1.1, 0.042, 0.1, 0.03, 1.0], "800 to 850": [0.1, 0.009, 0.0, 0.02, 0.2], "850 to 900": [0.2, 0.029, 0.0, 0.02, 0.3]}}, "dielectric_response": {"method": "Perturbation theory in r²SCAN+rVV10 by our DFT code, on a shifted 2×2×2 mesh, with the ions' part from the harmonic modes at Γ. One soft mode can dominate that part in a cell, so these are medians over every cell.", "known_error": "These weren't themselves checked against measurements. In 356 oxide cells both constants were a median 2% above those of a method in VASP, whose static constant erred by about 25% against measured oxides. That one was 1.6 to 1.8 times too high for five of nine films with much La or Zr, and only 0.4 to 0.6 of the four highest measured constants, those of Nb₂O₅, SrTa₂O₆, LaLuO₃ and a bismuth borate.", "electronic_dielectric_constant": 4.37, "static_dielectric_constant": 17.2, "mean_born_charges_e": {"In": 3.35, "O": -2.22, "Sn": 4.04, "Zn": 2.23, "Zr": 4.91}}, "run_times": ["r²SCAN+rVV10 relaxation, perturbation theory with a field and Allen–Feldman sums in our DFT code, 6 runs (98 to 103 atoms): 565 to 693 s each on 16 vCPUs (AMD EPYC)."]}